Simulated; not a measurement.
{"formula": "CuReBr6", "space_group": "C2/m", "property": "band gap", "method": {"name": "HSE06, without phonons or spin–orbit coupling", "program": "dft", "known_error": "In our tests on 44 magnetic insulators of 3d metals, HSE06 missed the measured gap, mostly an edge of absorption, by 0.7 eV on average, and was usually too wide."}, "notes": ["Whether the gap is direct is judged in the zone of the magnetic cell, which is twice as large as the crystal's primitive cell and folds its bands.", "HSE06 with spin–orbit coupling isn't set up here for magnets.", "Spin–orbit coupling, which is left out, may change this gap.", "The remaining notes are on the crystal's structure and ground state.", "r²SCAN binds monovalent Cu in halides too weakly against divalent Cu and the metal, by 0.3 to 0.5 eV for each Cu atom in our tests against measurement. So it makes the real CuCl, CuBr and CuI unstable, and halides with less Cu too stable.", "Without a U, r²SCAN+rVV10 can turn an insulating oxide or halide with moments into a metal.", "The magnetic orders were compared without spin–orbit coupling, which is strong on Re, and can change which is lowest.", "r²SCAN+rVV10 can give a metal moments that are too large, or that the real one lacks, and can choose the wrong order."], "values": {"band_gap_eV": 0.43, "gap_type": "indirect", "least_direct_gap_eV": 0.87, "band_gap_with_spin_orbit_eV": null}, "structure": {"cell": {"a": 6.551, "b": 10.984, "c": 6.553, "beta": 113.82}, "sites": [["Cu", "2a", 0, 0, 0], ["Re", "2d", 0, 0.5, 0.5], ["Br", "4i", 0.2764, 0, 0.7265], ["Br", "8j", 0.2426, 0.158, 0.2451]], "relaxed_in": "r²SCAN+rVV10", "starting_structure": "a calculated one from the Alexandria database"}, "ground_state": {"method": "r²SCAN+rVV10", "program": "dft", "energy_above_hull_meV_per_atom": 29, "band_gap_eV": 0.0, "band_gap_with_spin_orbit_eV": 0.0, "magnetic_order": "antiferromagnetic"}, "run_times": {"this_property": ["HSE06 single point with band energies, 3 runs (16 atoms, 32 k-points, spin-polarised): from 75 s (bands at 3 k-points) to 2.0 min (bands at 5 k-points) on 32 vCPUs (Intel Xeon), summing to 5.0 min.", "PBEsol+U single point, 6 runs (16 atoms, 8 k-points, spin-polarised): 14 to 35 s each on 4 vCPUs (Intel Xeon), summing to 2.6 min.", "PBEsol+U search for the lowest filling of the orbitals (16 atoms, 8 k-points, spin-polarised, light settings): 50 s on 4 vCPUs (Intel Xeon).", "Together these used 2.9 vCPU-hours."]}}